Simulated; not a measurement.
{"reaction": "ReI(CO)5 → ReI(CO)4 + CO", "what": "Loss of CO from pentacarbonyliodorhenium as a neutral molecule, in the gas", "ligands": {"CO": "carbonyl"}, "about": "Each species is calculated as one uncharged molecule in vacuum, in its lowest form found, whatever its form in a real solid, liquid or vapour. Molecules are chosen to fill series, and some have never been made.", "series": ["Loss of CO from Re(CO)5Z as a neutral molecule, in the gas"], "method": {"program": "The DFT code, in Gaussian basis sets, with all electrons and scalar relativity (X2C).", "structures": "Shapes, conformers and spins were searched with the learned potential OrbMol-v2. The lowest few of each spin were then relaxed in PBE0-D3(BJ), which also gave the harmonic vibrations. That used x2c-TZVPPall on C and H, and the energies' basis on other atoms.", "energies": "Single points on those structures, each with a search for lower electronic states, in x2c-TZVPPall (quadruple zeta from K on) with added diffuse functions, and with no counterpoise correction. Open shells are unrestricted, and so is a singlet where that lowers it. Each species has the spin that is lowest in ωB97M-V, which is the main method. ωB97M(2) is a double hybrid. Its second-order term can fail badly for a partly filled d shell, above all in the first row.", "CCSD(T)": "On restricted Hartree–Fock orbitals, in x2c-TZVPPall, plus MP2's change on going to x2c-QZVPPall with added diffuse functions. Hf to Hg instead have cc-pwCVTZ-PP and cc-pwCVQZ-PP, with core potentials. The valence is correlated, with any shells just under it, and the rest is frozen. It isn't extrapolated to a complete basis.", "thermal_terms": "An ideal gas at 1 bar, of rigid rotors with PBE0-D3(BJ)'s unscaled harmonic vibrations. The entropy of modes under about 100 cm⁻¹ is damped by Grimme's formula. Only one conformer counts, so entropies and free energies of floppy molecules are rough. All the methods share these terms, and the spin–orbit shift.", "charges_and_bond_orders": "Intrinsic charges and spin populations come from the DFT code's own form of intrinsic atomic orbitals, and bond orders are Wiberg–Mayer indices in similar orbitals.", "spin_orbit_coupling": "Its shift is that of self-consistent two-component PBE0, in a triple-zeta basis with spin–orbit core potentials on heavy atoms. A light degenerate radical has its first-order lowering instead, and a free F, Cl or Br atom has its hydride's shift plus that lowering (an atom's from the DFT code's built-in PBE atom)."}, "check_against_measurements": "This reaction counts as unchecked, as the check had too few cases like it. On 25 measured binding enthalpies of neutral ligands (mostly CO on transition metals, and amines and ethers on group 13), ωB97M-V is off by a mean of 13 kJ/mol (12%), and misses the marks that were set beforehand.", "check_of_the_search": "Of 139 random reactions that were searched again, with 2.5 times the effort and other random starts, 0 of 263 species and 2 of 32 saddles came out over 4 kJ/mol lower. The largest fall in a barrier was 41 kJ/mol (13%). The reaction enthalpies moved by a mean of 0.1 kJ/mol (0.04%). That leaves out 1 whose repeat hadn't ended.", "products_less_reactants": {"enthalpy_at_298_K_kJ_per_mol": {"ωB97M-V": 134.0, "PBE0-D3(BJ)": 142.0, "r²SCAN-D4": 142.6, "ωB97M(2)": 141.4, "CCSD(T)": 131.0}, "agreement": "The 5 values agree on its sign. They span 12 kJ/mol, or 9% of ωB97M-V's.", "its_parts_kJ_per_mol": {"ωB97M-V electronic energy": 143.5, "spin–orbit shift": -3.0, "PBE0-D3(BJ) zero-point energy": -8.7, "heating to 298 K": 2.3}, "PBE0-D3(BJ)_entropy_at_298_K_J_per_mol_K": 161, "ωB97M-V_Gibbs_energy_at_1_bar_kJ_per_mol": {"298 K": 86, "500 K": 52, "700 K": 19}, "D3(BJ)_dispersion's_part_of_PBE0's_value_kJ_per_mol": 7.7}, "the_broken_bond_in_PBE0-D3(BJ)": {"ligand": "CO", "distances_Å": {"Re–C": 2.001}, "bond_order": 0.79, "relaxed_force_constant_N_per_m": 246, "ligand's_intrinsic_charge_e": 0.02, "ligand's_Bader_charge_e": -0.15, "electronic_energy_to_part_the_unrelaxed_fragments_kJ_per_mol": 207, "their_relaxation_afterwards_kJ_per_mol": {"the rest": -55, "the ligand": 0}}, "ceilings_on_the_rate": {"method": "A rough ceiling, as no path was searched: the equilibrium constant, times the rate at which the two products would rejoin if every collision of hard spheres 5 Å across did so, and at most kT/h. A barrier to rejoining, a change of spin or the need to line up makes the real rate lower, perhaps by powers of ten. It's the forward rate alone, in the high-pressure limit, so a small molecule at a reactor's pressure can be far slower, and a surface far faster. The rates aren't checked against measurements, and an error of 10 kJ/mol changes one 8-fold at 300 °C. The methods share their entropies, whose error can be tenfold too, and isn't in the spread.", "200 °C": {"log10_of_the_rate_per_s": {"ωB97M-V": 3.6, "PBE0-D3(BJ)": 2.8, "r²SCAN-D4": 2.7, "ωB97M(2)": 2.8, "CCSD(T)": 4.0}, "spread_across_methods_in_powers_of_ten": 1.3, "in_ωB97M-V": {"set_by": "the products' parting", "ΔH_kJ_per_mol": 133, "log10_of_the_prefactor_of_exp(−ΔH/RT)_per_s": 18.3}}, "300 °C": {"log10_of_the_rate_per_s": {"ωB97M-V": 6.2, "PBE0-D3(BJ)": 5.5, "r²SCAN-D4": 5.4, "ωB97M(2)": 5.5, "CCSD(T)": 6.5}, "spread_across_methods_in_powers_of_ten": 1.1, "in_ωB97M-V": {"set_by": "the products' parting", "ΔH_kJ_per_mol": 132, "log10_of_the_prefactor_of_exp(−ΔH/RT)_per_s": 18.2}}, "400 °C": {"log10_of_the_rate_per_s": {"ωB97M-V": 8.0, "PBE0-D3(BJ)": 7.4, "r²SCAN-D4": 7.3, "ωB97M(2)": 7.4, "CCSD(T)": 8.2}, "spread_across_methods_in_powers_of_ten": 0.9, "in_ωB97M-V": {"set_by": "the products' parting", "ΔH_kJ_per_mol": 131, "log10_of_the_prefactor_of_exp(−ΔH/RT)_per_s": 18.1}}}, "species": [{"species": "ReI(CO)5", "name": "pentacarbonyliodorhenium", "formula": "C5IO5Re", "spin": "singlet", "spins_tried": ["singlet", "triplet", "quintet"], "starts_relaxed": {"by the learned potential": 30, "by DFT, until clearly higher": 3}, "in_PBE0-D3(BJ)": {"bonds_to_the_centre": [{"ligand": "I", "count": 1, "distances_Å": {"Re–I": 2.801}, "bond_order": 0.42, "relaxed_force_constant_N_per_m": 137, "ligand's_intrinsic_charge_e": -0.41}, {"ligand": "CO", "count": 4, "distances_Å": {"Re–C": 2.001}, "bond_order": 0.79, "relaxed_force_constant_N_per_m": 246, "ligand's_intrinsic_charge_e": 0.02}, {"ligand": "CO", "count": 1, "distances_Å": {"Re–C": 1.927}, "bond_order": 1.03, "relaxed_force_constant_N_per_m": 365, "ligand's_intrinsic_charge_e": -0.07}], "angles_degrees": {"C–Re–C": [90, 93, 174], "C–Re–I": [87, 180]}, "centre's_charge_e": {"intrinsic": 0.41, "Bader": 1.29}, "dipole_moment_D": 2.66, "highest_filled_level_eV": -6.86, "orbital_gap_eV": 4.36, "zero_point_energy_kJ_per_mol": 114.7, "entropy_at_298_K_J_per_mol_K": 490, "strongest_harmonic_infrared_bands_[cm⁻¹,km/mol]": [[391, 120], [620, 253], [2091, 1057], [2139, 3113], [2241, 82]], "atoms_Å": "Re 0.000 0.000 0.000; I -1.933 -1.958 -0.528; C 1.193 -0.995 -1.262; O 1.855 -1.568 -1.979; C 1.329 1.346 0.363; O 2.118 2.145 0.578; C -1.344 0.841 1.221; O -2.115 1.304 1.907; C 0.619 -1.172 1.499; O 0.957 -1.847 2.343; C -0.771 1.019 -1.540; O -1.218 1.582 -2.414"}}, {"species": "ReI(CO)4", "name": "tetracarbonyliodorhenium", "formula": "C4IO4Re", "spin": "singlet", "spins_tried": ["singlet", "triplet", "quintet"], "starts_relaxed": {"by the learned potential": 30, "by DFT, until clearly higher": 4}, "in_PBE0-D3(BJ)": {"bonds_to_the_centre": [{"ligand": "I", "count": 1, "distances_Å": {"Re–I": 2.667}, "bond_order": 0.63, "relaxed_force_constant_N_per_m": 165, "ligand's_intrinsic_charge_e": -0.35}, {"ligand": "CO", "count": 2, "distances_Å": {"Re–C": 1.898}, "bond_order": 1.16, "relaxed_force_constant_N_per_m": 376, "ligand's_intrinsic_charge_e": -0.05}, {"ligand": "CO", "count": 2, "distances_Å": {"Re–C": 1.997}, "bond_order": 0.81, "relaxed_force_constant_N_per_m": 240, "ligand's_intrinsic_charge_e": 0.01}], "angles_degrees": {"C–Re–C": [87, 91, 177], "C–Re–I": [88, 137]}, "centre's_charge_e": {"intrinsic": 0.44, "Bader": 1.23}, "dipole_moment_D": 0.49, "highest_filled_level_eV": -7.17, "orbital_gap_eV": 3.67, "zero_point_energy_kJ_per_mol": 92.5, "entropy_at_298_K_J_per_mol_K": 454, "strongest_harmonic_infrared_bands_[cm⁻¹,km/mol]": [[383, 71], [2068, 1163], [2101, 688], [2127, 1664], [2214, 136]], "atoms_Å": "Re 0.000 0.000 0.000; I 2.136 0.264 -1.576; C -1.877 -0.157 -0.234; O -3.001 -0.249 -0.429; C -0.332 -0.116 1.866; O -0.478 -0.181 2.999; C 0.220 -1.981 -0.124; O 0.327 -3.107 -0.179; C -0.134 1.991 0.060; O -0.230 3.119 0.107"}}, {"species": "CO", "name": "carbon monoxide", "formula": "CO", "smiles": "[C-]#[O+]", "spin": "singlet"}], "run_times": ["search over shapes, conformers and spins, with the learned potential OrbMol-v2, 3 runs (2 to 12 atoms): 11 to 85 s each on 4 vCPUs (AMD EPYC, Intel Xeon).", "PBE0-D3(BJ) relaxations and vibrations, in the DFT code, 2 runs (10 to 12 atoms): 1,372 to 4,079 s each on 8 vCPUs (AMD EPYC).", "single points in four functionals, with PBE0's charges and bond orders, in the DFT code, 2 runs (10 to 12 atoms): 216 to 274 s each on 8 vCPUs (AMD EPYC).", "PBE0-D3(BJ) relaxations and vibrations, in the DFT code (2 atoms): 6 s on 4 vCPUs (AMD EPYC).", "single points in four functionals, with PBE0's charges and bond orders, in the DFT code (2 atoms): 9 s on 4 vCPUs (AMD EPYC).", "PBE0 single points without and with spin–orbit coupling, in the DFT code, 2 runs (10 to 12 atoms): 19 to 20 s each on 8 vCPUs (AMD EPYC).", "CCSD(T) in a triple-zeta basis, and MP2 in a quadruple-zeta one, in the DFT code (12 atoms): 24 s on one H200.", "CCSD(T) in a triple-zeta basis, and MP2 in a quadruple-zeta one, in the DFT code (10 atoms): 528 s on 16 vCPUs (AMD EPYC).", "PBE0 single points without and with spin–orbit coupling, in the DFT code (2 atoms): 3 s on 4 vCPUs (AMD EPYC).", "CCSD(T) in a triple-zeta basis, and MP2 in a quadruple-zeta one, in the DFT code (2 atoms): 3 s on 4 vCPUs (AMD EPYC).", "PBE0-D3(BJ) single points of the two unrelaxed fragments, in the DFT code (10 atoms): 45 s on 8 vCPUs (AMD EPYC)."]}